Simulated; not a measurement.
{"series": "infrared bands: on several surfaces: Hf(NEtMe)₄ dissociates at its bond to NEtMe", "what_changes": "the surface", "about": "These values are gathered from the members' own records, and the series may have further members that aren't given here. A pair of members is compared in the methods that have both. The methods disagree on it if two put it in opposite orders, each by more than any stated margin, and it's otherwise too close to tell if one is within that margin. Signs are counted likewise. A percentage is null where the mean size is within the margin. Agreement between methods doesn't show that they're right.", "quantities": [{"quantity": "the harmonic wavenumber of the mean C–H stretch of CH₃ on C, after the step, in cm⁻¹", "methods_and_checks": [{"for": ["bare Ge(100), with buckled dimers (p(2×2))", "bare Si(100), with buckled dimers (p(2×2))"], "about": "Plane-wave PAW DFT on slabs in VASP 6.6.1, with each method's force constants at its own minimum, for the atoms around the named group alone. In the quantity's name, M stands for an added group's central atom, A for one of the face's own atoms other than C, N, O or a chalcogen, and Hal for a halogen. A mean is over r²SCAN+rVV10's modes of that motion, by our code's assignment, whatever their phase or intensity, so neither it nor a highest mode need be where a member's band peaks. The other methods' modes are matched to those. Anharmonicity, which these values lack, lowers a stretch of H by about 4%, or more if it's hydrogen-bonded. Against 31 measured bands of groups on semiconductors, r²SCAN+rVV10's wavenumbers (with anharmonicity for stretches of H, and otherwise harmonic) are a median 0.6% off, or 12 cm⁻¹, with 12 too high. 30 are within 6%, and the worst is 7% off. Of 23 differences of 20 cm⁻¹ or more between like bands, 23 have the right sign, and their median error is 30%. That passed our marks, which were a median of 2.5%, nine in ten within 6%, four signs in five, and differences to 50%."}, {"for": ["bare α-quartz SiO₂(0001), closed by siloxane bridges"], "about": "Plane-wave PAW DFT on slabs in VASP 6.6.1, with each method's force constants at its own minimum, for the atoms around the named group alone. In the quantity's name, M stands for an added group's central atom, A for one of the face's own atoms other than C, N, O or a chalcogen, and Hal for a halogen. A mean is over r²SCAN+rVV10's modes of that motion, by our code's assignment, whatever their phase or intensity, so neither it nor a highest mode need be where a member's band peaks. The other methods' modes are matched to those. Anharmonicity, which these values lack, lowers a stretch of H by about 4%, or more if it's hydrogen-bonded. Against 27 measured bands of groups on oxides and nitrides, mostly as powders or films, r²SCAN+rVV10's wavenumbers (with anharmonicity for stretches of H, and otherwise harmonic) are a median 1.5% off, or 27 cm⁻¹, with 11 too high. 25 are within 6%, and the worst is 9% off. Of 24 differences of 20 cm⁻¹ or more between like bands, 19 have the right sign, and their median error is 60%. 2 more measured bands couldn't be matched with a calculated one. 1 hadn't finished, and couldn't turn the verdict. That missed our marks, which were a median of 2.5%, nine in ten within 6%, four signs in five, and differences to 50%."}], "members": [{"member": "bare Ge(100), with buckled dimers (p(2×2))", "r²SCAN+rVV10": 3062.0, "rev-vdW-DF2": 2976.0, "PBEsol": 2991.0}, {"member": "bare Si(100), with buckled dimers (p(2×2))", "r²SCAN+rVV10": 3062.0, "rev-vdW-DF2": 2980.0, "PBEsol": 2993.0}, {"member": "bare α-quartz SiO₂(0001), closed by siloxane bridges", "r²SCAN+rVV10": 3069.0}], "agreement": {"margin": 10.0, "all methods": {"on_each_member's_sign": {"agree": 2, "disagree": 0}, "on_each_pair's_order": {"agree": 0, "disagree": 0, "too_close_to_tell": 1}}, "rev-vdW-DF2 against r²SCAN+rVV10": {"on_each_member's_sign": {"agree": 2, "disagree": 0}, "on_each_pair's_order": {"agree": 0, "disagree": 0, "too_close_to_tell": 1}, "mean_difference": -84.0, "mean_absolute_difference_as_percent_of_the_mean_size": 2.7, "mean_absolute_difference_in_changes_between_members_as_percent_of_their_mean_size": null}, "PBEsol against r²SCAN+rVV10": {"on_each_member's_sign": {"agree": 2, "disagree": 0}, "on_each_pair's_order": {"agree": 0, "disagree": 0, "too_close_to_tell": 1}, "mean_difference": -70.0, "mean_absolute_difference_as_percent_of_the_mean_size": 2.3, "mean_absolute_difference_in_changes_between_members_as_percent_of_their_mean_size": null}}}, {"quantity": "the harmonic wavenumber of the mean C–H stretch of CH₂ on C and N, after the step, in cm⁻¹", "methods_and_checks": ["Plane-wave PAW DFT on slabs in VASP 6.6.1, with each method's force constants at its own minimum, for the atoms around the named group alone. In the quantity's name, M stands for an added group's central atom, A for one of the face's own atoms other than C, N, O or a chalcogen, and Hal for a halogen. A mean is over r²SCAN+rVV10's modes of that motion, by our code's assignment, whatever their phase or intensity, so neither it nor a highest mode need be where a member's band peaks. The other methods' modes are matched to those. Anharmonicity, which these values lack, lowers a stretch of H by about 4%, or more if it's hydrogen-bonded. Against 31 measured bands of groups on semiconductors, r²SCAN+rVV10's wavenumbers (with anharmonicity for stretches of H, and otherwise harmonic) are a median 0.6% off, or 12 cm⁻¹, with 12 too high. 30 are within 6%, and the worst is 7% off. Of 23 differences of 20 cm⁻¹ or more between like bands, 23 have the right sign, and their median error is 30%. That passed our marks, which were a median of 2.5%, nine in ten within 6%, four signs in five, and differences to 50%."], "members": [{"member": "bare Ge(100), with buckled dimers (p(2×2))", "r²SCAN+rVV10": 2976.0, "rev-vdW-DF2": 2887.0, "PBEsol": 2893.0}, {"member": "bare Si(100), with buckled dimers (p(2×2))", "r²SCAN+rVV10": 2965.0, "rev-vdW-DF2": 2880.0, "PBEsol": 2877.0}], "agreement": {"margin": 10.0, "all methods": {"on_each_member's_sign": {"agree": 2, "disagree": 0}, "on_each_pair's_order": {"agree": 0, "disagree": 0, "too_close_to_tell": 1}}, "rev-vdW-DF2 against r²SCAN+rVV10": {"on_each_member's_sign": {"agree": 2, "disagree": 0}, "on_each_pair's_order": {"agree": 0, "disagree": 0, "too_close_to_tell": 1}, "mean_difference": -87.0, "mean_absolute_difference_as_percent_of_the_mean_size": 2.9, "mean_absolute_difference_in_changes_between_members_as_percent_of_their_mean_size": 36.4}, "PBEsol against r²SCAN+rVV10": {"on_each_member's_sign": {"agree": 2, "disagree": 0}, "on_each_pair's_order": {"agree": 1, "disagree": 0}, "mean_difference": -85.5, "mean_absolute_difference_as_percent_of_the_mean_size": 2.9, "mean_absolute_difference_in_changes_between_members_as_percent_of_their_mean_size": 45.5}}}, {"quantity": "the harmonic wavenumber of the mean scissor of CH₂ on C and N, after the step, in cm⁻¹", "methods_and_checks": [{"for": ["bare Ge(100), with buckled dimers (p(2×2))", "bare Si(100), with buckled dimers (p(2×2))"], "about": "Plane-wave PAW DFT on slabs in VASP 6.6.1, with each method's force constants at its own minimum, for the atoms around the named group alone. In the quantity's name, M stands for an added group's central atom, A for one of the face's own atoms other than C, N, O or a chalcogen, and Hal for a halogen. A mean is over r²SCAN+rVV10's modes of that motion, by our code's assignment, whatever their phase or intensity, so neither it nor a highest mode need be where a member's band peaks. The other methods' modes are matched to those. Anharmonicity, which these values lack, lowers a stretch of H by about 4%, or more if it's hydrogen-bonded. Against 31 measured bands of groups on semiconductors, r²SCAN+rVV10's wavenumbers (with anharmonicity for stretches of H, and otherwise harmonic) are a median 0.6% off, or 12 cm⁻¹, with 12 too high. 30 are within 6%, and the worst is 7% off. Of 23 differences of 20 cm⁻¹ or more between like bands, 23 have the right sign, and their median error is 30%. That passed our marks, which were a median of 2.5%, nine in ten within 6%, four signs in five, and differences to 50%."}, {"for": ["bare α-quartz SiO₂(0001), closed by siloxane bridges", "bare β-Si₃N₄(0001)"], "about": "Plane-wave PAW DFT on slabs in VASP 6.6.1, with each method's force constants at its own minimum, for the atoms around the named group alone. In the quantity's name, M stands for an added group's central atom, A for one of the face's own atoms other than C, N, O or a chalcogen, and Hal for a halogen. A mean is over r²SCAN+rVV10's modes of that motion, by our code's assignment, whatever their phase or intensity, so neither it nor a highest mode need be where a member's band peaks. The other methods' modes are matched to those. Anharmonicity, which these values lack, lowers a stretch of H by about 4%, or more if it's hydrogen-bonded. Against 27 measured bands of groups on oxides and nitrides, mostly as powders or films, r²SCAN+rVV10's wavenumbers (with anharmonicity for stretches of H, and otherwise harmonic) are a median 1.5% off, or 27 cm⁻¹, with 11 too high. 25 are within 6%, and the worst is 9% off. Of 24 differences of 20 cm⁻¹ or more between like bands, 19 have the right sign, and their median error is 60%. 2 more measured bands couldn't be matched with a calculated one. 1 hadn't finished, and couldn't turn the verdict. That missed our marks, which were a median of 2.5%, nine in ten within 6%, four signs in five, and differences to 50%."}], "members": [{"member": "bare Ge(100), with buckled dimers (p(2×2))", "r²SCAN+rVV10": 1475.0, "rev-vdW-DF2": 1431.0, "PBEsol": 1408.0}, {"member": "bare Si(100), with buckled dimers (p(2×2))", "r²SCAN+rVV10": 1465.0, "rev-vdW-DF2": 1423.0, "PBEsol": 1398.0}, {"member": "bare α-quartz SiO₂(0001), closed by siloxane bridges", "r²SCAN+rVV10": 1476.0}, {"member": "bare β-Si₃N₄(0001)", "note": "Its own record lists a doubt.", "r²SCAN+rVV10": 1471.0, "rev-vdW-DF2": 1428.0, "PBEsol": 1401.0}], "agreement": {"margin": 10.0, "all methods": {"on_each_member's_sign": {"agree": 3, "disagree": 0}, "on_each_pair's_order": {"agree": 0, "disagree": 0, "too_close_to_tell": 3}}, "rev-vdW-DF2 against r²SCAN+rVV10": {"on_each_member's_sign": {"agree": 3, "disagree": 0}, "on_each_pair's_order": {"agree": 0, "disagree": 0, "too_close_to_tell": 3}, "mean_difference": -43.0, "mean_absolute_difference_as_percent_of_the_mean_size": 2.9, "mean_absolute_difference_in_changes_between_members_as_percent_of_their_mean_size": null}, "PBEsol against r²SCAN+rVV10": {"on_each_member's_sign": {"agree": 3, "disagree": 0}, "on_each_pair's_order": {"agree": 0, "disagree": 0, "too_close_to_tell": 3}, "mean_difference": -68.0, "mean_absolute_difference_as_percent_of_the_mean_size": 4.6, "mean_absolute_difference_in_changes_between_members_as_percent_of_their_mean_size": null}}}, {"quantity": "the harmonic wavenumber of the mean umbrella of CH₃ on N, after the step, in cm⁻¹", "methods_and_checks": [{"for": ["bare Ge(100), with buckled dimers (p(2×2))", "bare Si(100), with buckled dimers (p(2×2))"], "about": "Plane-wave PAW DFT on slabs in VASP 6.6.1, with each method's force constants at its own minimum, for the atoms around the named group alone. In the quantity's name, M stands for an added group's central atom, A for one of the face's own atoms other than C, N, O or a chalcogen, and Hal for a halogen. A mean is over r²SCAN+rVV10's modes of that motion, by our code's assignment, whatever their phase or intensity, so neither it nor a highest mode need be where a member's band peaks. The other methods' modes are matched to those. Anharmonicity, which these values lack, lowers a stretch of H by about 4%, or more if it's hydrogen-bonded. Against 31 measured bands of groups on semiconductors, r²SCAN+rVV10's wavenumbers (with anharmonicity for stretches of H, and otherwise harmonic) are a median 0.6% off, or 12 cm⁻¹, with 12 too high. 30 are within 6%, and the worst is 7% off. Of 23 differences of 20 cm⁻¹ or more between like bands, 23 have the right sign, and their median error is 30%. That passed our marks, which were a median of 2.5%, nine in ten within 6%, four signs in five, and differences to 50%."}, {"for": ["bare α-quartz SiO₂(0001), closed by siloxane bridges", "bare β-Si₃N₄(0001)"], "about": "Plane-wave PAW DFT on slabs in VASP 6.6.1, with each method's force constants at its own minimum, for the atoms around the named group alone. In the quantity's name, M stands for an added group's central atom, A for one of the face's own atoms other than C, N, O or a chalcogen, and Hal for a halogen. A mean is over r²SCAN+rVV10's modes of that motion, by our code's assignment, whatever their phase or intensity, so neither it nor a highest mode need be where a member's band peaks. The other methods' modes are matched to those. Anharmonicity, which these values lack, lowers a stretch of H by about 4%, or more if it's hydrogen-bonded. Against 27 measured bands of groups on oxides and nitrides, mostly as powders or films, r²SCAN+rVV10's wavenumbers (with anharmonicity for stretches of H, and otherwise harmonic) are a median 1.5% off, or 27 cm⁻¹, with 11 too high. 25 are within 6%, and the worst is 9% off. Of 24 differences of 20 cm⁻¹ or more between like bands, 19 have the right sign, and their median error is 60%. 2 more measured bands couldn't be matched with a calculated one. 1 hadn't finished, and couldn't turn the verdict. That missed our marks, which were a median of 2.5%, nine in ten within 6%, four signs in five, and differences to 50%."}], "members": [{"member": "bare Ge(100), with buckled dimers (p(2×2))", "r²SCAN+rVV10": 1426.0, "rev-vdW-DF2": 1386.0, "PBEsol": 1361.0}, {"member": "bare Si(100), with buckled dimers (p(2×2))", "r²SCAN+rVV10": 1427.0, "rev-vdW-DF2": 1387.0, "PBEsol": 1360.0}, {"member": "bare α-quartz SiO₂(0001), closed by siloxane bridges", "r²SCAN+rVV10": 1441.0}, {"member": "bare β-Si₃N₄(0001)", "note": "Its own record lists a doubt.", "r²SCAN+rVV10": 1433.0, "rev-vdW-DF2": 1390.0, "PBEsol": 1363.0}], "agreement": {"margin": 10.0, "all methods": {"on_each_member's_sign": {"agree": 3, "disagree": 0}, "on_each_pair's_order": {"agree": 0, "disagree": 0, "too_close_to_tell": 3}}, "rev-vdW-DF2 against r²SCAN+rVV10": {"on_each_member's_sign": {"agree": 3, "disagree": 0}, "on_each_pair's_order": {"agree": 0, "disagree": 0, "too_close_to_tell": 3}, "mean_difference": -41.0, "mean_absolute_difference_as_percent_of_the_mean_size": 2.9, "mean_absolute_difference_in_changes_between_members_as_percent_of_their_mean_size": null}, "PBEsol against r²SCAN+rVV10": {"on_each_member's_sign": {"agree": 3, "disagree": 0}, "on_each_pair's_order": {"agree": 0, "disagree": 0, "too_close_to_tell": 3}, "mean_difference": -67.3, "mean_absolute_difference_as_percent_of_the_mean_size": 4.7, "mean_absolute_difference_in_changes_between_members_as_percent_of_their_mean_size": null}}}, {"quantity": "the harmonic wavenumber of the mean umbrella of CH₃ on C, after the step, in cm⁻¹", "methods_and_checks": [{"for": ["bare Ge(100), with buckled dimers (p(2×2))", "bare Si(100), with buckled dimers (p(2×2))"], "about": "Plane-wave PAW DFT on slabs in VASP 6.6.1, with each method's force constants at its own minimum, for the atoms around the named group alone. In the quantity's name, M stands for an added group's central atom, A for one of the face's own atoms other than C, N, O or a chalcogen, and Hal for a halogen. A mean is over r²SCAN+rVV10's modes of that motion, by our code's assignment, whatever their phase or intensity, so neither it nor a highest mode need be where a member's band peaks. The other methods' modes are matched to those. Anharmonicity, which these values lack, lowers a stretch of H by about 4%, or more if it's hydrogen-bonded. Against 31 measured bands of groups on semiconductors, r²SCAN+rVV10's wavenumbers (with anharmonicity for stretches of H, and otherwise harmonic) are a median 0.6% off, or 12 cm⁻¹, with 12 too high. 30 are within 6%, and the worst is 7% off. Of 23 differences of 20 cm⁻¹ or more between like bands, 23 have the right sign, and their median error is 30%. That passed our marks, which were a median of 2.5%, nine in ten within 6%, four signs in five, and differences to 50%."}, {"for": ["bare α-quartz SiO₂(0001), closed by siloxane bridges", "bare β-Si₃N₄(0001)"], "about": "Plane-wave PAW DFT on slabs in VASP 6.6.1, with each method's force constants at its own minimum, for the atoms around the named group alone. In the quantity's name, M stands for an added group's central atom, A for one of the face's own atoms other than C, N, O or a chalcogen, and Hal for a halogen. A mean is over r²SCAN+rVV10's modes of that motion, by our code's assignment, whatever their phase or intensity, so neither it nor a highest mode need be where a member's band peaks. The other methods' modes are matched to those. Anharmonicity, which these values lack, lowers a stretch of H by about 4%, or more if it's hydrogen-bonded. Against 27 measured bands of groups on oxides and nitrides, mostly as powders or films, r²SCAN+rVV10's wavenumbers (with anharmonicity for stretches of H, and otherwise harmonic) are a median 1.5% off, or 27 cm⁻¹, with 11 too high. 25 are within 6%, and the worst is 9% off. Of 24 differences of 20 cm⁻¹ or more between like bands, 19 have the right sign, and their median error is 60%. 2 more measured bands couldn't be matched with a calculated one. 1 hadn't finished, and couldn't turn the verdict. That missed our marks, which were a median of 2.5%, nine in ten within 6%, four signs in five, and differences to 50%."}], "members": [{"member": "bare Ge(100), with buckled dimers (p(2×2))", "r²SCAN+rVV10": 1384.0, "rev-vdW-DF2": 1348.0, "PBEsol": 1328.0}, {"member": "bare Si(100), with buckled dimers (p(2×2))", "r²SCAN+rVV10": 1378.0, "rev-vdW-DF2": 1343.0, "PBEsol": 1319.0}, {"member": "bare α-quartz SiO₂(0001), closed by siloxane bridges", "r²SCAN+rVV10": 1383.0}, {"member": "bare β-Si₃N₄(0001)", "note": "Its own record lists a doubt.", "r²SCAN+rVV10": 1379.0, "rev-vdW-DF2": 1341.0, "PBEsol": 1318.0}], "agreement": {"margin": 10.0, "all methods": {"on_each_member's_sign": {"agree": 3, "disagree": 0}, "on_each_pair's_order": {"agree": 0, "disagree": 0, "too_close_to_tell": 3}}, "rev-vdW-DF2 against r²SCAN+rVV10": {"on_each_member's_sign": {"agree": 3, "disagree": 0}, "on_each_pair's_order": {"agree": 0, "disagree": 0, "too_close_to_tell": 3}, "mean_difference": -36.3, "mean_absolute_difference_as_percent_of_the_mean_size": 2.6, "mean_absolute_difference_in_changes_between_members_as_percent_of_their_mean_size": null}, "PBEsol against r²SCAN+rVV10": {"on_each_member's_sign": {"agree": 3, "disagree": 0}, "on_each_pair's_order": {"agree": 0, "disagree": 0, "too_close_to_tell": 3}, "mean_difference": -58.7, "mean_absolute_difference_as_percent_of_the_mean_size": 4.3, "mean_absolute_difference_in_changes_between_members_as_percent_of_their_mean_size": null}}}]}